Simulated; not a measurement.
{"formula": "Sr2MgRuO6", "space_group": "C2/m", "property": "band gap", "method": {"name": "HSE06, without phonons or spin–orbit coupling", "program": "dft", "known_error": "In our one test on a magnet of a 4d or 5d metal HSE06's gap was about 2 eV wider than the measured one, and in 44 magnetic insulators of 3d metals it missed by 0.7 eV on average."}, "notes": ["The least direct gap is taken within one spin.", "HSE06's band edges were sought on its k-mesh, at points where the ground state's bands lie at or near their edges, and where its own levels pointed to a narrower gap. So a place that symmetry doesn't fix is usually taken from those bands, and is only rough.", "Coordinates of k are in the reciprocal axes of the conventional cell.", "The remaining notes are on the crystal's structure and ground state.", "Without a U, r²SCAN can turn an insulating oxide or halide with moments into a metal.", "r²SCAN can give a metal moments that are too large, or that the real one lacks, and can choose the wrong order."], "caution": "Some of these results are doubtful; see the notes after them.", "structure": {"cell": {"a": 9.608, "b": 5.546, "c": 5.578, "beta": 125.43}, "sites": [["Sr", "4i", 0.25, 0, 0.7489], ["Mg", "2a", 0, 0, 0], ["Ru", "2d", 0, 0.5, 0.5], ["O", "4i", 0.2581, 0, 0.2191], ["O", "8j", 0.0201, 0.2575, 0.2788]], "relaxed_in": "r²SCAN", "starting_structure": "a calculated one from the Alexandria database"}, "values": {"band_gap_eV": 0.44, "gap_type": "indirect", "valence_top_at": "zone-boundary point k = (1, 0, 0)", "conduction_bottom_at": "Γ", "least_direct_gap_eV": 1.1, "least_direct_gap_at": "near k = (0.4, 0, −0.6)"}, "ground_state": {"method": "r²SCAN", "program": "dft", "energy_above_hull_meV_per_atom": 0, "band_gap_eV": 0.0, "magnetic_order": "ferromagnetic"}, "notes_on_the_results": {"notes": ["Both edges belong to the majority spin.", "HSE06 can hold up moments and open a false gap in a compound of a 4d or 5d metal that is really a metal, as many ruthenates and molybdates are.", "The remaining notes are on the crystal's structure and ground state.", "The crystal's relaxation began in space group P2_1/c with 20 atoms in the primitive cell, and ended within 0.03 Å of the higher symmetry of space group C2/m.", "The ground state leaves out spin–orbit coupling, which is strong on Ru, and can change or remove the moments, and with them the order and any gap."]}, "run_times": {"this_property": ["HSE06 single point with band energies (10 atoms, 5×5×5 k-mesh, bands at 10 k-points, spin-polarised): 79 s on 16 vCPUs (AMD EPYC).", "PBEsol+U single point, 6 runs (10 atoms, 3×3×3 k-mesh, spin-polarised): 5 to 8 s each on 4 vCPUs (AMD EPYC), summing to 38 s.", "PBEsol+U search for the lowest filling of the orbitals (10 atoms, 3×3×3 k-mesh, spin-polarised, light settings): 24 s on 4 vCPUs (AMD EPYC).", "HSE06 single point with band energies (10 atoms, 5×5×5 k-mesh, bands at 10 k-points, spin-polarised): 8.9 min on 16 vCPUs (AMD EPYC).", "Together these used 2.8 vCPU-hours."]}}